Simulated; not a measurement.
{"formula": "MgBeO2", "space_group": "Pna2_1", "property": "point defect", "of": {"defect": "N on O's site", "site": ["O", "4a", 0.1083, 0.1504, 0.4261]}, "method": {"name": "HSE06 supercell at one k-point, with the atoms held where r²SCAN left them after a search in PBEsol, and corrected for its size", "program": "VASP 6.6.1, with our DFT code for the band gap and the permittivities, and pydefect 0.10.1 for the correction"}, "notes": ["Each charge's spin was chosen at a k-point that splits degenerate levels, and in PBEsol unless another came close there, so a higher one may be the true one. Only the nearest neighbours are listed, so longer bonds may be left out.", "The remaining notes are on the crystal's structure and ground state.", "The gap in r²SCAN is typically 20 to 30% too narrow, by our tests."], "caution": "Some of these results are doubtful; see the notes after them.", "values": {"host_band_gap_eV": 6.55, "stable_charges": [3, 2, 1, 0, -1], "transition_levels": [{"charges": "+3/+2", "above_valence_band_eV": 0.66, "below_conduction_band_eV": 5.89}, {"charges": "+2/+1", "above_valence_band_eV": 1.09, "below_conduction_band_eV": 5.46}, {"charges": "+1/0", "above_valence_band_eV": 1.38, "below_conduction_band_eV": 5.18}, {"charges": "0/-1", "above_valence_band_eV": 2.76, "below_conduction_band_eV": 3.79}]}, "structure": {"cell": {"a": 5.135, "b": 6.017, "c": 4.679}, "sites": [["Mg", "4a", 0.099, 0.1213, 0], ["Be", "4a", 0.0703, 0.6247, 0.0152], ["O", "4a", 0.0468, 0.5982, 0.3634], ["O", "4a", 0.1083, 0.1504, 0.4261]], "relaxed_in": "r²SCAN", "starting_structure": "a calculated one from the Alexandria database"}, "ground_state": {"method": "r²SCAN", "program": "our DFT code", "energy_above_hull_meV_per_atom": 103, "magnetic_order": "none"}, "notes_on_the_results": {"notes": ["Charges from +3 to −1 were calculated, in a supercell of 128 atoms whose images lie 11.1 Å apart. There, at one mean-value k-point, away from Γ, VASP relaxed 20 defect structures with PBEsol, and then, with r²SCAN, the best at each charge that the defect held. A relaxation stops, often at its first step in the second functional, once it is predicted to gain under 4 meV more in the first or 8 meV in the second, and that gain is counted. One that runs out of steps may have up to 50 meV left. The size correction (after Kumagai and Oba) uses a static permittivity of 6.5 to 7.8 by axis. Of two sites it is on the one that is lowest at a charge of −1, by 0.49 eV in PBEsol. Its other charges were started only there, and on another site its levels may differ.", "VASP then ran HSE06 on five of the defect's structures and on the perfect cell, with the atoms held. Those are the states that were stable in r²SCAN or might become so, and the hybrid hasn't tested any other charge. The valence-band top is the perfect cell's highest level, moved by r²SCAN's step from its k-point to the true top, and the gap of 6.6 eV is HSE06's by our DFT code.", "As the Fermi level rises through the gap, the defect's charge goes from +3 to +2, then +1, then 0, then −1. (+3/+2) lies 0.66 eV above the valence-band top and 5.89 eV below the conduction-band bottom. (+2/+1) lies 1.09 eV above the valence-band top and 5.46 eV below the conduction-band bottom. (+1/0) lies 1.38 eV above the valence-band top and 5.18 eV below the conduction-band bottom. (0/−1) lies 2.76 eV above the valence-band top and 3.79 eV below the conduction-band bottom.", "Counting from the valence-band top, the study from r²SCAN's energies, in the same gap, has (+3/+2) at 0.56 eV; (+2/+1) at 0.88 eV; (+1/0) at 1.48 eV; (0/−1) at 2.85 eV.", "At a charge of −1, it has 2 Be at 1.67 Å and 3 Mg at 1.98 to 2.31 Å, where O had 2 Be at 1.70 Å and 2 Mg at 1.99 Å. At a charge of 0, with one unpaired electron and 75% of the atoms' spin on one N, it has 2 Be at 1.72 Å and 2 Mg at 2.08 to 2.13 Å, where O had 2 Be at 1.70 Å and 2 Mg at 1.99 Å. At a charge of +1, with two unpaired electrons and 73% of the atoms' spin on one N, it has 2 Be at 1.75 to 1.91 Å and 2 Mg at 2.19 to 2.35 Å, where O had 2 Be at 1.70 Å and 2 Mg at 1.99 Å. At a charge of +2, with one unpaired electron and 72% of the atoms' spin on one N, it has 1 O at 1.43 Å and 1 Be at 1.69 Å, where O had 2 Be at 1.70 Å and 2 Mg at 1.99 Å (of which 2 Mg are now 2.20 to 3.37 Å away and 1 Be is now 2.52 Å away), and lies 1.0 Å off the site, and one Be atom has moved 0.8 Å off its site. At a charge of +3, it has 2 O at 1.43 to 1.60 Å and 1 Be at 1.61 Å, where O had 2 Be at 1.70 Å and 2 Mg at 1.99 Å (of which 2 Mg are now 2.22 to 3.44 Å away and 1 Be is now 3.25 Å away), and lies 1.4 Å off the site, and one Be atom has moved 1.0 Å off its site.", "At a charge of +3, HSE06 leaves a force of 0.7 eV/Å, net of any in the perfect cell, on an atom, so that state might gain up to some tenths of an eV by relaxing.", "In the study in r²SCAN, the last hole at a charge of +3 and +2 is bound hardly more deeply, if at all, than one that traps itself in the perfect crystal, which gains 0.82 eV with its self-interaction avoided. So it may belong or pass to the host, and those charges may not be stable. HSE06 often makes so wide a gap too narrow, by a few tenths of an eV or, in the widest, by over 2 eV, so levels may lie further from one edge or both than is given, and one just inside the true gap may be missed."], "on_the_method": {"known_error": "Only two deep acceptors' levels were checked, which were 0.06 and 0.13 eV deeper than measured."}}, "run_times": {"this_property": ["Our DFT code, r²SCAN single point (16 atoms, 72 k-points): 13 s on 4 vCPUs (Intel Xeon).", "Our DFT code, HSE06 single point with band energies (16 atoms, 36 k-points, bands at 1 k-point): 20 s on 16 vCPUs (Intel Xeon).", "Our DFT code, r²SCAN single point with band energies (16 atoms, 180 k-points, bands at 4 k-points): 17 s on 4 vCPUs (Intel Xeon).", "Our DFT code, r²SCAN DFPT Γ-point phonons, permittivity and Born charges with their ground state (16 atoms, 72 k-points, further k-points of its own for the field's response): 23 s on 16 vCPUs (AMD EPYC).", "pydefect, finite-size charge corrections, 25 runs: 2 to 3 s each on 4 vCPUs, summing to 59 s.", "Its runs, timed or not, include those on the perfect crystal, and the semilocal search for the defect's structures."]}}